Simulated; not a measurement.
{"formula": "ZrTiC", "space_group": "C2/m", "property": "orbital make-up of the electronic states", "method": {"name": "r²SCAN, with Löwdin's projections of the states", "program": "our DFT code", "known_error": "In our tests on 61 crystals, our DFT code and VASP agreed within 0.05 eV on a centre and 1 point on a share nine times in ten, but another choice of orbitals often changes a share by 10 to 60% of itself, and typically moves a centre by 0.1 eV, or by 0.3 for an early metal's d and 0.7 for a metal's p."}, "notes": ["Our DFT code projects the states on free atoms' orbitals, made orthogonal by Löwdin's method, and our own script averages over energy, so counts and shares are approximate.", "A shell's centre is the mean energy of the middle 80% of its filled states, over all its element's atoms, and its marks are the means around their 10% and 90% points. Its count includes its share of the bonds, so a formally empty shell has one too.", "Energies are from the Fermi level, and states are counted down to −17 eV. A shell may have gaps between its marks, so its centre is a mean and needn't be a level. Weight in a distant band can pull a mark far out, and the centre too.", "Densities of states are of both spins, and are converged to about 5%, except beside narrow peaks and in dips. Those at the Fermi level are averaged over about 0.1 eV, so beside a steep edge they take in its tail.", "The rest of the states lies in shells that aren't named, such as most elements' outer s, or in no orbital, as between the atoms. Most metals' empty p shells aren't projected on, so their neighbours' counts and shares take in part of that weight."], "values": {"filled_shells": {"Zr 4d": {"electrons_per_atom": 3.0, "centre_eV": -2.27, "lower_mark_eV": null, "upper_mark_eV": -0.5}, "Ti 3d": {"electrons_per_atom": 2.7, "centre_eV": -2.05, "lower_mark_eV": -5.8, "upper_mark_eV": -0.4}, "C 2p": {"electrons_per_atom": 3.3, "centre_eV": -3.49, "lower_mark_eV": -4.7, "upper_mark_eV": -2.3}}, "states_at_the_fermi_level_per_eV_per_atom": 0.64, "mean_states_per_eV_per_atom_in_ranges_from_the_fermi_level": {"−1.5 to 0 eV": 0.77, "−0.3 to 0 eV": 0.45, "0 to 0.3 eV": 0.79, "0 to 1.5 eV": 0.67}, "shares_at_the_fermi_level_percent": {"Ti 3d": 52, "Zr 4d": 37, "C 2p": 4, "the rest": 7}, "states_at_the_fermi_level_per_eV_per_atom_of_its_element": {"Zr 4d": 0.72, "Ti 3d": 1.0, "C 2p": 0.069}}, "structure": {"cell": {"a": 10.421, "b": 3.22, "c": 5.555, "beta": 101.15}, "sites": [["Zr", "4i", 0.1264, 0, 0.3657], ["Ti", "4i", 0.3596, 0, 0.1176], ["C", "4i", 0.2445, 0, 0.7587]], "relaxed_in": "r²SCAN", "starting_structure": "a calculated one from the Alexandria database"}, "ground_state": {"method": "r²SCAN", "program": "our DFT code", "energy_above_hull_meV_per_atom": 49, "magnetic_order": "none"}, "notes_on_the_results": {"notes": ["Part of Zr 4d lies far down, among the s bands, which pull its lower mark down to −6.7 eV, so that isn't given as a value.", "Within 1.5 eV of the Fermi level the density of states, per eV and atom and averaged over about 0.1 eV, is highest (1.07) at −1.15 eV. It stays above half of that from −1.68 to −0.48 eV. Within 1.5 eV of the Fermi level it is lowest (0.36) at −0.30 eV."]}, "run_times": {"this_property": ["Our DFT code, r²SCAN single point with density of states (6 atoms, 1,008 k-points, 5,292-point k-mesh for the density of states): 24 s on 16 vCPUs (AMD EPYC)."]}}